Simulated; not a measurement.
{"formula": "HfO2", "crystal": "monoclinic HfO2", "space_group": "P2_1/c", "property": "how much a point defect lowers the lattice thermal conductivity", "of": {"defect": "Cr on Hf's site", "site": "4e (0.2237, 0.0417, 0.2922)", "charge": -1, "unpaired_electrons": 3, "guest's_distance_from_that_site_in_r²SCAN_Å": 0.25, "masses_amu": {"Cr": 52.0, "Hf": 178.5}, "1e20_per_cm3_as_percent_of_the_atoms": 0.11}, "series": ["Defects on Hf's site in monoclinic HfO2, at a charge of −1, as scatterers of heat", "Cr on Hf's site in monoclinic HfO2, at each charge, as a scatterer of heat", "Cr on Hf's site in different crystals, at a charge of −1, as a scatterer of heat"], "method": {"programs": "VASP 6.6.1 for the forces, phono3py 4.13 for three-phonon scattering and the Boltzmann equation, FourPhonon 1.3 for four-phonon scattering, and our own scripts for the sum over the three lowest branches, isotope scattering (by Tamura's formula), relaxations, force constants and T-matrix", "steps": ["The defect's spin and starting structure were taken from a separate search of ours in VASP, among several structures. By that search's energies in r²SCAN, set against HSE06's band edges, this is its stable charge for Fermi levels from 1.79 to 4.68 eV above the valence-band top, in a gap of 5.68 eV.", "It was relaxed in r²SCAN in supercells of 72 and 144 sites, and from r²SCAN's structure in HSE06 and in PBEsol in 72, each at that method's own lattice constants, in a uniform background charge, with its spin held. Its distances and stretching constants are given for the large supercell in r²SCAN, and for the small one in the other two. ", "In each of those, force constants were calculated for the guest and its first neighbours, and for any far-moved or spin-bearing atoms and their neighbours, by moves of ±0.02 Å, with symmetry used for equivalent atoms. In r²SCAN's small supercell that was done for the nearest 14 atoms, out to about the second neighbours, and every method takes the outer ones' part from there. HSE06 and PBEsol take the change from the small supercell to the large one from r²SCAN. Further out, to about 9 Å, the change in the force constants comes from the defect's strain and the pure crystal's third-order constants.", "Each phonon's rate of scattering is the T-matrix's, which holds to all orders for one defect in an endless crystal (after Mingo and others, 2010). It's averaged over the defect's orientations, multiplied by the concentration, and added to the phonon's other rates. A rate that is given for a frequency is a weighted mean over the phonons within about 12% of it, each scaled to it as the fourth power (or within about 20% and as the square, for the pure crystal's). So near a sharp resonance it can be far from the rate at that very frequency. Mass and bonds interfere, so their separate parts don't add up to the whole. A resonance here is a frequency at which one scattering channel's phase shift rises through an odd multiple of π/2, where that channel scatters as strongly as it can. It may be sharp or very broad, and is counted only if the shift goes on by at least 0.1π before it falls back. The shifts are found with the crystal's spectrum smoothed over about 0.2% of its highest frequency, so a resonance that needs a sharper feature of that spectrum, such as a flat band's edge, isn't counted. In 200 tests on coarser grids of frequencies and wavevectors, 96% gave the same result within 3%. In the others the lowest resonance moved by up to 60%, or was found on only one grid.", "The pure crystal was relaxed in each method, at 0 K and with no thermal expansion. HSE06's was relaxed in r²SCAN with the hybrid's change in the forces and stress added, as found in a supercell of 72 atoms.", "Its harmonic force constants come from moving each atom by ±0.02 Å, in r²SCAN in a supercell of 144 atoms. HSE06's and PBEsol's are those, plus the method's own difference from r²SCAN in 72 atoms. Each supercell has one k-point, away from Γ, and a cutoff of 420 eV. The dipoles' long-range part has VASP's Born charges in PBEsol, and the electronic permittivity in r²SCAN from our DFT code. It's multiplied by 1.03 in HSE06 and 0.92 in PBEsol, as fitted to their distant force constants.", "Its third- and fourth-order constants were fitted to the forces in small, randomly shaken supercells, in r²SCAN and in PBEsol. HSE06 has no fit of its own. It takes r²SCAN's, with the third order multiplied by 1.02, the ratio of the two methods' cubic forces in one shaken supercell.", "The conductivity is the lattice's alone, with three-phonon, four-phonon and natural isotope scattering, and is a mean over directions unless one is named. Relaxation times were summed over a mesh of 2,197 wavevectors, except in the three lowest branches, which our own script summed over 6,000 distinct ones that crowd towards Γ. There the three- and four-phonon rates are interpolated, with the three-phonon ones near Γ calculated on meshes two and four times as fine. For longer waves than were calculated, both are taken to fall as the square of the frequency. What the full solution of the Boltzmann equation adds to the relaxation times' result was taken from a mesh of 125 wavevectors, and the tunnelling between branches was added."], "known_error": "This method missed our pass mark against measurements at 300 K. For 11 impurities that give few free carriers, r²SCAN's added thermal resistivity is typically off by a factor of 1.6, either way, where the mark was 1.5. The worst three are off by 2.5 to 3, and the conductivity itself typically by 22%. Of 21 pairs of their samples that differ clearly, 15 are in the right order. A twelfth impurity gave no result. No oxide is in that check. It's much worse for dopants that give free carriers. For five in Si, 3C-SiC and GaN, the measured added resistivity is typically four times r²SCAN's, and can be far more, probably because the carriers' own scattering is left out. So these values aren't those of a crystal with that many free carriers. The change in the force constants is cut off beyond the nearest atoms, in every method alike. Against r²SCAN's own forces for a frozen sound wave, on ten dopants, that put the bonds' part of the scattering off by about 10% in the middle of the acoustic band, and by a typical factor of 1.5 (2.7 at worst) at the lowest frequencies tested, either way. Against published calculations of 12 defects, r²SCAN's added resistivity is within 40% for nine. For three shallow dopants it's about two to four times smaller than theirs, which we haven't explained."}, "results": {"r²SCAN": {"mean_conductivity_at_300_K_without_free_carriers_W_per_m_K": {"pure": 13.1, "1e17 per cm³": 13.1, "1e18 per cm³": 13.1, "1e19 per cm³": 12.9, "1e20 per cm³": 11.9, "1e21 per cm³": 7.96}, "defects_per_cm3_that_lower_it_by": {"a tenth": 1.1e+20, "half": "over 1e21"}, "with_1e20_defects_per_cm3": {"fall_at_300_K_percent": 9.1, "added_thermal_resistivity_at_300_K_m_K_per_kW": 7.7, "conductivity_at_300_K_with_part_of_the_scattering_W_per_m_K": {"the change of mass alone": 12.4, "the change of the bonds alone": 11.9}, "other_conductivities_W_per_m_K": {"along a, at 300 K": {"pure": 13.1, "with_defects": 11.9}, "along b, at 300 K": {"pure": 14.9, "with_defects": 13.5}, "across a and b, at 300 K": {"pure": 11.2, "with_defects": 10.2}, "at 200 K": {"pure": 21.7, "with_defects": 18.4}, "at 400 K": {"pure": 9.51, "with_defects": 8.91}, "at 600 K": {"pure": 6.32, "with_defects": 6.08}, "with boundaries that limit free paths to 20 nm, at 300 K": {"pure": 5.41, "with_defects": 4.94}, "with boundaries that limit free paths to 100 nm, at 300 K": {"pure": 8.42, "with_defects": 7.55}, "with boundaries that limit free paths to 1000 nm, at 300 K": {"pure": 11.4, "with_defects": 10.2}}, "below_which_half_of_the_heat_is_carried_by_relaxation_times_at_300_K": {"frequency_THz": {"pure": 2.3}, "free_path_nm": {"pure": 41}}, "mean_scattering_rates_of_phonons_at_300_K_per_ns": {"1.5 THz": {"by_the_defects": 1.3, "by_their_mass_alone": 0.53, "by_their_bonds_alone": 1.1, "in_the_pure_crystal": 40}, "2 THz": {"by_the_defects": 4.2, "by_their_mass_alone": 1.7, "by_their_bonds_alone": 4.6, "in_the_pure_crystal": 61}, "3 THz": {"by_the_defects": 28, "by_their_mass_alone": 10, "by_their_bonds_alone": 41, "in_the_pure_crystal": 120}, "4 THz": {"by_the_defects": 55, "by_their_mass_alone": 34, "by_their_bonds_alone": 46, "in_the_pure_crystal": 180}, "6 THz": {"by_the_defects": 61, "by_their_mass_alone": 48, "by_their_bonds_alone": 46, "in_the_pure_crystal": 330}, "8 THz": {"by_the_defects": 100, "by_their_mass_alone": 29, "by_their_bonds_alone": 62, "in_the_pure_crystal": 670}}}, "lowest_resonance": {"frequency_THz": 4.3}, "the_guest's_neighbours": [{"to": "1 O", "distance_Å": 1.92, "stretching_constant_eV_per_Å2": 7.6}, {"to": "1 O", "distance_Å": 1.95, "stretching_constant_eV_per_Å2": 6.7}, {"to": "1 O", "stretching_constant_eV_per_Å2": 2.3}, {"to": "1 O", "distance_Å": 2.08, "stretching_constant_eV_per_Å2": 1.3}, {"to": "1 O", "distance_Å": 2.15, "stretching_constant_eV_per_Å2": -0.2}, {"to": "1 O", "distance_Å": 2.2, "stretching_constant_eV_per_Å2": -1.3}, {"to": "1 O", "distance_Å": 2.71, "stretching_constant_eV_per_Å2": -1.4}], "Hf's_neighbours_in_the_pure_crystal": [{"to": "1 O", "stretching_constant_eV_per_Å2": 7.6}, {"to": "1 O", "distance_Å": 2.04, "stretching_constant_eV_per_Å2": 6.7}, {"to": "2 O", "distance_Å": 2.13, "stretching_constant_eV_per_Å2": 4.0}, {"to": "1 O", "distance_Å": 2.15, "stretching_constant_eV_per_Å2": 3.6}, {"to": "1 O", "distance_Å": 2.22, "stretching_constant_eV_per_Å2": 0.2}, {"to": "1 O", "distance_Å": 2.24, "stretching_constant_eV_per_Å2": 1.1}], "principal_stiffnesses_against_moving_that_atom_alone_eV_per_Å2": {"Cr": [15.5, 16.6, 22.3], "Hf in the pure crystal": [23.6, 24.7, 25.1]}}, "HSE06": {"mean_conductivity_at_300_K_without_free_carriers_W_per_m_K": {"pure": 13.0, "1e17 per cm³": 13.0, "1e18 per cm³": 13.0, "1e19 per cm³": 12.9, "1e20 per cm³": 11.9, "1e21 per cm³": 7.98}, "defects_per_cm3_that_lower_it_by": {"a tenth": 1.1e+20, "half": "over 1e21"}, "with_1e20_defects_per_cm3": {"fall_at_300_K_percent": 9.0, "added_thermal_resistivity_at_300_K_m_K_per_kW": 7.5, "conductivity_at_300_K_with_part_of_the_scattering_W_per_m_K": {"the change of mass alone": 12.4, "the change of the bonds alone": 11.9}, "other_conductivities_W_per_m_K": {"along a, at 300 K": {"pure": 13.2, "with_defects": 12.0}, "along b, at 300 K": {"pure": 14.6, "with_defects": 13.3}, "across a and b, at 300 K": {"pure": 11.4, "with_defects": 10.4}, "at 200 K": {"pure": 21.7, "with_defects": 18.4}, "at 400 K": {"pure": 9.49, "with_defects": 8.9}, "at 600 K": {"pure": 6.31, "with_defects": 6.08}, "with boundaries that limit free paths to 20 nm, at 300 K": {"pure": 5.4, "with_defects": 4.94}, "with boundaries that limit free paths to 100 nm, at 300 K": {"pure": 8.4, "with_defects": 7.54}, "with boundaries that limit free paths to 1000 nm, at 300 K": {"pure": 11.3, "with_defects": 10.2}}, "below_which_half_of_the_heat_is_carried_by_relaxation_times_at_300_K": {"frequency_THz": {"pure": 2.3}, "free_path_nm": {"pure": 41}}, "mean_scattering_rates_of_phonons_at_300_K_per_ns": {"1.5 THz": {"by_the_defects": 1.3, "by_their_mass_alone": 0.52, "by_their_bonds_alone": 1.1, "in_the_pure_crystal": 40}, "2 THz": {"by_the_defects": 4.0, "by_their_bonds_alone": 4.8, "in_the_pure_crystal": 61}, "3 THz": {"by_the_defects": 28, "by_their_mass_alone": 10, "by_their_bonds_alone": 42, "in_the_pure_crystal": 120}, "4 THz": {"by_the_defects": 54, "by_their_mass_alone": 34, "by_their_bonds_alone": 47, "in_the_pure_crystal": 190}, "6 THz": {"by_the_defects": 60, "by_their_mass_alone": 48, "by_their_bonds_alone": 47, "in_the_pure_crystal": 330}, "8 THz": {"by_the_defects": 100, "by_their_mass_alone": 29, "by_their_bonds_alone": 64, "in_the_pure_crystal": 670}}}, "lowest_resonance": {"frequency_THz": 4.5}, "the_guest's_neighbours": [{"to": "1 O", "distance_Å": 1.92, "stretching_constant_eV_per_Å2": 7.3}, {"to": "1 O", "distance_Å": 1.93, "stretching_constant_eV_per_Å2": 7.3}, {"to": "1 O"}, {"to": "1 O", "distance_Å": 2.08, "stretching_constant_eV_per_Å2": 0.7}, {"to": "1 O", "distance_Å": 2.14, "stretching_constant_eV_per_Å2": -0.5}, {"to": "1 O", "distance_Å": 2.2, "stretching_constant_eV_per_Å2": -1.5}, {"to": "1 O", "distance_Å": 2.72, "stretching_constant_eV_per_Å2": -1.4}], "Hf's_neighbours_in_the_pure_crystal": [{"to": "1 O", "stretching_constant_eV_per_Å2": 7.2}, {"to": "1 O", "distance_Å": 2.04, "stretching_constant_eV_per_Å2": 6.5}, {"to": "2 O", "distance_Å": 2.12, "stretching_constant_eV_per_Å2": 4.0}, {"to": "1 O", "distance_Å": 2.15, "stretching_constant_eV_per_Å2": 3.6}, {"to": "1 O", "distance_Å": 2.22, "stretching_constant_eV_per_Å2": -0.2}, {"to": "1 O", "distance_Å": 2.23, "stretching_constant_eV_per_Å2": 1.0}], "principal_stiffnesses_against_moving_that_atom_alone_eV_per_Å2": {"Cr": [15.3, 17.1, 22.9], "Hf in the pure crystal": [24.0, 25.2, 25.5]}}, "PBEsol": {"mean_conductivity_at_300_K_without_free_carriers_W_per_m_K": {"pure": 13.2, "1e17 per cm³": 13.2, "1e18 per cm³": 13.2, "1e19 per cm³": 13.1, "1e20 per cm³": 11.9, "1e21 per cm³": 7.81}, "defects_per_cm3_that_lower_it_by": {"a tenth": 1e+20, "half": "over 1e21"}, "with_1e20_defects_per_cm3": {"fall_at_300_K_percent": 9.8, "added_thermal_resistivity_at_300_K_m_K_per_kW": 8.2, "conductivity_at_300_K_with_part_of_the_scattering_W_per_m_K": {"the change of mass alone": 12.5, "the change of the bonds alone": 11.9}, "other_conductivities_W_per_m_K": {"along a, at 300 K": {"pure": 13.0, "with_defects": 11.7}, "along b, at 300 K": {"pure": 15.4, "with_defects": 13.9}, "across a and b, at 300 K": {"pure": 11.3, "with_defects": 10.2}, "at 200 K": {"pure": 22.2, "with_defects": 18.6}, "at 400 K": {"pure": 9.56, "with_defects": 8.91}, "at 600 K": {"pure": 6.33, "with_defects": 6.07}, "with boundaries that limit free paths to 20 nm, at 300 K": {"pure": 5.37, "with_defects": 4.88}, "with boundaries that limit free paths to 100 nm, at 300 K": {"pure": 8.44, "with_defects": 7.52}, "with boundaries that limit free paths to 1000 nm, at 300 K": {"pure": 11.4, "with_defects": 10.2}}, "below_which_half_of_the_heat_is_carried_by_relaxation_times_at_300_K": {"frequency_THz": {"pure": 2.3}, "free_path_nm": {"pure": 42}}, "mean_scattering_rates_of_phonons_at_300_K_per_ns": {"1.5 THz": {"by_their_mass_alone": 0.56, "by_their_bonds_alone": 1.4, "in_the_pure_crystal": 40}, "2 THz": {"by_the_defects": 5.1, "by_their_bonds_alone": 6.3, "in_the_pure_crystal": 60}, "3 THz": {"by_the_defects": 30, "by_their_mass_alone": 10, "by_their_bonds_alone": 49, "in_the_pure_crystal": 120}, "4 THz": {"by_the_defects": 57, "by_their_mass_alone": 35, "by_their_bonds_alone": 48, "in_the_pure_crystal": 180}, "6 THz": {"by_the_defects": 64, "by_their_mass_alone": 49, "by_their_bonds_alone": 48, "in_the_pure_crystal": 320}, "8 THz": {"by_the_defects": 110, "by_their_mass_alone": 33, "by_their_bonds_alone": 62, "in_the_pure_crystal": 670}}}, "lowest_resonance": {"frequency_THz": 4.2}, "the_guest's_neighbours": [{"to": "1 O", "distance_Å": 1.91, "stretching_constant_eV_per_Å2": 7.3}, {"to": "1 O", "distance_Å": 1.93, "stretching_constant_eV_per_Å2": 7.2}, {"to": "1 O"}, {"to": "1 O", "distance_Å": 2.07, "stretching_constant_eV_per_Å2": 1.2}, {"to": "1 O", "distance_Å": 2.14, "stretching_constant_eV_per_Å2": -0.2}, {"to": "1 O", "distance_Å": 2.2, "stretching_constant_eV_per_Å2": -1.3}, {"to": "1 O", "distance_Å": 2.7, "stretching_constant_eV_per_Å2": -1.2}], "Hf's_neighbours_in_the_pure_crystal": [{"to": "1 O", "stretching_constant_eV_per_Å2": 7.2}, {"to": "1 O", "distance_Å": 2.04, "stretching_constant_eV_per_Å2": 6.7}, {"to": "2 O", "distance_Å": 2.13, "stretching_constant_eV_per_Å2": 4.1}, {"to": "1 O", "distance_Å": 2.15, "stretching_constant_eV_per_Å2": 3.5}, {"to": "1 O", "distance_Å": 2.22, "stretching_constant_eV_per_Å2": 0.3}, {"to": "1 O", "distance_Å": 2.22, "stretching_constant_eV_per_Å2": 1.7}], "principal_stiffnesses_against_moving_that_atom_alone_eV_per_Å2": {"Cr": [14.5, 15.8, 21.2], "Hf in the pure crystal": [23.0, 24.4, 24.5]}}}, "structure": {"host": {"cell_in_Å": {"r²SCAN": {"a": 5.09, "b": 5.158, "c": 5.266, "β": 99.473}, "HSE06": {"a": 5.091, "b": 5.147, "c": 5.263, "β": 99.523}, "PBEsol": {"a": 5.075, "b": 5.156, "c": 5.243, "β": 99.625}}, "sites_in_r²SCAN": [["Hf", "4e", 0.2237, 0.0417, 0.2922], ["O", "4e", 0.0523, 0.7422, 0.5209], ["O", "4e", 0.4295, 0.1655, 0.6568]], "starting_structure": "a measured one from the Crystallography Open Database"}, "the_guest's_place_in_r²SCAN_as_fractions_of_the_cell": [0.25, 0.025, 0.332], "nearby_atoms_in_r²SCAN_in_Å_from_the_guest_with_x_along_a_and_y_in_the_plane_of_a_and_b": [["Cr", 0.0, 0.0, 0.0], ["O", 1.64, -1.0, 0.08], ["O", 0.65, 0.72, 1.69], ["O", 1.0, 1.52, -0.89], ["O", -1.12, -1.45, 0.98], ["O", -1.64, 1.17, 0.74], ["O", -0.73, -1.31, -1.61], ["O", -1.37, 1.25, -1.97], ["Hf", 2.37, -0.35, 1.95], ["Hf", -0.53, 2.22, 2.36], ["Hf", -2.7, -0.33, 1.93], ["Hf", -2.26, -2.44, -0.65], ["O", 1.2, -1.85, 2.67]]}, "notes": {"on all the methods": ["These values are for this defect alone, spread at random, with no clusters or precipitates. The higher concentrations may be far more than the crystal can dissolve.", "A charged defect comes with free carriers or with other defects that balance its charge, and their own scattering is left out, as is any heat that carriers conduct. For a shallow dopant, the free carriers can scatter more than the dopant does.", "The charge's pull on the ions is included only within the supercell. In 16 tests in r²SCAN, carrying it on to 11 Å by Coulomb's law typically raised the added resistivity by about 10% (from −4 to +21%), so it's probably a little low here, unless other charges screen that pull. The rates at the lowest frequencies typically rose by half, and at most nearly threefold, while some others fell. In 56 more tests it moved the lowest resonance by over 10% in about a tenth, and at most by a factor of two.", "Scattering by the defect's spin, or by its hopping between equivalent distortions, is left out.", "Spin–orbit coupling is left out.", "In r²SCAN, the added resistivity at 1e20 per cm³ changes by 0.72% without the finest mesh of wavevectors, by relaxation times, and by 0.72% if the second neighbours' own force constants come from the strain alone.", "One of the pure crystal's shear moduli can be found from its long waves in two ways, which elasticity requires to agree. As speeds of sound, they differ by 9% in r²SCAN, probably from errors in the supercell's most distant force constants. ", "The fit of r²SCAN's third-order constants leaves 9.4% of the cubic forces unexplained, against 3 to 6% in most of our crystals, so the pure crystal's scattering is less sure.", "The pure crystal's own force constants and scattering rates were calculated once beforehand, in 731 core-hours, which the runs below leave out.", "VASP prints its BRMIX warning once in a charged cell's first, rough run, since that starts from neutral atoms' density. That one is harmless."]}, "run_times": ["r²SCAN relaxation in VASP (72 atoms): 1,162 s on 16 vCPUs (AMD EPYC).", "r²SCAN force constants in VASP, 7 runs (72 atoms): 1,496 to 2,193 s each on 16 vCPUs (AMD EPYC, Intel Xeon).", "the change in the force constants, and the supercell's stability, 4 runs: 2 to 3 s each on 4 vCPUs (AMD EPYC, Intel Xeon).", "r²SCAN relaxation in VASP, 2 runs (144 atoms): 1,171 to 3,811 s each on 32 vCPUs (AMD EPYC).", "r²SCAN force constants in VASP, 8 runs (144 atoms): 2,105 to 5,113 s each on 32 vCPUs (AMD EPYC, Intel Xeon).", "the T-matrix, and the Boltzmann equation in phono3py, 3 runs: 184 to 232 s each on 16 vCPUs (AMD EPYC, Intel Xeon).", "the scattering's phase shifts, for any resonances, 3 runs: 73 to 78 s each on 16 vCPUs (AMD EPYC).", "HSE06 relaxation in VASP (72 atoms): 1,645 s on 32 vCPUs (Intel Xeon).", "HSE06 single point, with the orbitals' phases, in VASP (72 atoms): 502 s on 32 vCPUs (Intel Xeon).", "HSE06 force constants in VASP, 8 runs (72 atoms): 1,926 to 3,485 s each on 32 vCPUs (AMD EPYC, Intel Xeon).", "PBEsol relaxation in VASP (72 atoms): 482 s on 16 vCPUs (Intel Xeon).", "PBEsol force constants in VASP, 2 runs (72 atoms): 985 to 3,691 s each on 16 vCPUs (AMD EPYC, Intel Xeon)."]}